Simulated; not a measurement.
{"series": "A molecule breaks one of a surface atom's bonds (the etchant: HF; the proton's relay: H₂O; the surface: Si₀.₅Ge₀.₅(100), with OH on each dimer's Si and H on its Ge, on alternate sides of the row; the site: 2; the atom's end groups: (OH); the atom's bonds to the solid: 3; the kind of bond: one to the solid)", "what_changes": "the bond", "about": "These values are gathered from the members' own records, and the series may have further members that aren't given here. A pair of members is compared in the methods that have both. The methods disagree on it if two put it in opposite orders, each by more than any stated margin, and it's otherwise too close to tell if one is within that margin. Signs are counted likewise. A percentage is null where the mean size is within the margin. Agreement between methods doesn't show that they're right.", "quantities": [{"quantity": "the barrier from the lowest earlier minimum on the surface to the saddle, in eV"}, {"quantity": "the largest rise on the whole way from the reactants to the products, any desorption included, in eV"}, {"quantity": "the saddle's energy from the gas, in eV"}, {"quantity": "the adsorption energy, in eV"}, {"quantity": "the reaction energy, in eV", "methods_and_checks": [{"for": ["to *Ge (a back bond)", "to *Si (a back bond)"], "about": "Plane-wave PAW DFT on slabs in VASP 6.6.1, with no zero-point terms. A learned potential proposed the structures, r²SCAN+rVV10 converged them, and any other method is a single point on those. Where 17 saddles from the same search were set against experiments, mostly for small molecules on silicon and metals, r²SCAN+rVV10's energy from the gas was off by 0.38 eV on average (70% of their mean size), and too low in 16. Against seven measured activation energies of eliminations from silanes, halodisilanes and germanes in the gas, r²SCAN+rVV10 with zero-point terms was off by 0.18 eV on average (8%), and missed our mark on the changes between like reactions (0.28 eV off, or about 100% of their mean size). On those molecules ωB97M-V (7%) and CCSD(T) (5%) met our marks. The highest step of one atom's removal didn't predict the measured activation energies of eight whole etches of Si and SiO₂, and missed our mark. Three of those, all by halogens or their atoms, had a stage for which no path to a stable product was found, and the other five were off by 0.8 eV on average (about 80%). These checks, and any counts of repeated searches, are from calculations in our DFT code, another code. The quickest 26 of 28 steps that were searched afresh in both codes had the same sort of outcome, though in one a search found only a part of the path. Their r²SCAN+rVV10 barriers and other energies differed by a mean 0.018 eV (under 2%), and by at most 0.05 eV but for two reaction energies (0.13 and 0.28 eV), whose searches probably found different products. The other 2 weren't compared. RPBE has no dispersion term, so can put a state that dispersion binds, as it does a large adsorbed molecule, far too high. The methods' agreement is therefore also counted without it. A value “on a cluster” is a hybrid's on the slab, corrected to the named method on a cluster that is cut from it, and so isn't independent of that hybrid's."}, {"for": ["to *GeH (a dimer bond)"], "about": "Plane-wave PAW DFT on slabs in VASP 6.6.1, with no zero-point terms. A learned potential proposed the structures, r²SCAN+rVV10 converged them, and any other method is a single point on those. Where 17 saddles from the same search were set against experiments, mostly for small molecules on silicon and metals, r²SCAN+rVV10's energy from the gas was off by 0.38 eV on average (70% of their mean size), and too low in 16. Against seven measured activation energies of eliminations from silanes, halodisilanes and germanes in the gas, r²SCAN+rVV10 with zero-point terms was off by 0.18 eV on average (8%), and missed our mark on the changes between like reactions (0.28 eV off, or about 100% of their mean size). On those molecules ωB97M-V (7%) and CCSD(T) (5%) met our marks. The highest step of one atom's removal didn't predict the measured activation energies of eight whole etches of Si and SiO₂, and missed our mark. Three of those, all by halogens or their atoms, had a stage for which no path to a stable product was found, and the other five were off by 0.8 eV on average (about 80%). These checks, and any counts of repeated searches, are from calculations in our DFT code, another code. The quickest 26 of 28 steps that were searched afresh in both codes had the same sort of outcome, though in one a search found only a part of the path. Their r²SCAN+rVV10 barriers and other energies differed by a mean 0.018 eV (under 2%), and by at most 0.05 eV but for two reaction energies (0.13 and 0.28 eV), whose searches probably found different products. The other 2 weren't compared. RPBE has no dispersion term, so can put a state that dispersion binds, as it does a large adsorbed molecule, far too high. The methods' agreement is therefore also counted without it."}], "agreement": {"margin": 0.03, "all methods but RPBE and ωB97M-V on a cluster": {"on_each_pair's_order": {"agree": 3, "disagree": 0}}, "all methods": {"on_each_pair's_order": {"agree": 3, "disagree": 0}}, "HSE06-D3(BJ) against r²SCAN+rVV10": {"on_each_pair's_order": {"agree": 3, "disagree": 0}, "mean_difference": 0.21, "mean_absolute_difference_as_percent_of_the_mean_size": 18.7}, "rev-vdW-DF2 against r²SCAN+rVV10": {"on_each_pair's_order": {"agree": 3, "disagree": 0}, "mean_difference": 0.16, "mean_absolute_difference_as_percent_of_the_mean_size": 14.2}, "RPBE against r²SCAN+rVV10": {"on_each_pair's_order": {"agree": 3, "disagree": 0}, "mean_difference": 0.59, "mean_absolute_difference_as_percent_of_the_mean_size": 52.5}, "ωB97M-V on a cluster against r²SCAN+rVV10": {"on_each_pair's_order": {"agree": 1, "disagree": 0}, "mean_difference": -0.005, "mean_absolute_difference_as_percent_of_the_mean_size": 2.7}}}]}